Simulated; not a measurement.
{"formula": "InSbSeS2", "space_group": "P2_1/m", "property": "Bader charges", "method": {"name": "r²SCAN+rVV10, with Bader's analysis of the density", "program": "our DFT code", "known_error": "In our tests on over 100 crystals, our DFT code's and VASP's mean charges of an element differed by 0.01 e in the median, and by about 0.3 e at most, in perchlorates, where our DFT code's match a calculation with all the electrons."}, "notes": ["Sites are numbered by element in the order of the structure's list, and are given only where an element's atoms differ by 0.05 e or more.", "A Bader charge is not an oxidation state: in a salt it's usually smaller, and in an alloy it also counts how the atoms share the space.", "Our own script averages the atoms' charges, and gives any maximum of the density on a bond between two like atoms of a non-metal or metalloid to those atoms.", "The values leave out spin–orbit coupling.", "The remaining notes are on the crystal's structure and ground state.", "The gap in r²SCAN+rVV10 is typically 20 to 30% too narrow, by our tests."], "structure": {"cell": {"a": 6.314, "b": 5.334, "c": 7.893, "beta": 99.1}, "sites": [["In", "2e", 0.1233, 0.25, 0.3747], ["Sb", "2e", 0.2368, 0.25, 0.9385], ["Se", "2e", 0.4739, 0.25, 0.2506], ["S", "2e", 0.8897, 0.25, 0.0651], ["S", "2e", 0.9236, 0.25, 0.6166]], "relaxed_in": "r²SCAN+rVV10", "starting_structure": "a calculated one from the Alexandria database"}, "values": {"mean_charges_e": {"In": 1.33, "Sb": 1.2, "Se": -0.72, "S": -0.9}, "charges_of_unlike_sites_e": {"S1": -0.86, "S2": -0.95}, "mean_basin_volumes_Å3": {"In": 18.4, "Sb": 23.8, "Se": 36.7, "S": 26.2}}, "ground_state": {"method": "r²SCAN+rVV10", "program": "our DFT code", "energy_above_hull_meV_per_atom": 123, "magnetic_order": "none"}, "run_times": {"this_property": ["Our DFT code, r²SCAN+rVV10 single point with Bader charges (10 atoms, 150 k-points): 11 s on 16 vCPUs (AMD EPYC)."]}}